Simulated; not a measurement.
{"formula": "Sr3Ta2MoO9", "space_group": "P-3m1", "property": "lattice thermal conductivity", "of": {"temperature_K": 300}, "method": {"name": "harmonic phonons by finite displacements in r²SCAN+U", "program": "Our DFT code for the forces and phonopy 4.13 for the interpolation, with our own scripts for the force constants and sums", "known_error": "In our tests of r²SCAN, 11 of 136 crystals with a measured structure had an imaginary mode, and in 7 crystals whose lowest mode was at 20i to 73i cm⁻¹, VASP's lay within 9 cm⁻¹ of it."}, "notes": ["The electrons are smeared by 0.15 eV, which weakens any anomaly that comes from the Fermi surface.", "r²SCAN can invent an imaginary mode in a magnetic metal: in our test it gave a stable ferromagnet (hcp Co) a large one, in two programs.", "The k-points can move a metal's low modes far: in our tests a denser mesh raised one by half in one metal, and made a large imaginary one real in another.", "The values leave out spin–orbit coupling.", "The remaining notes are on the crystal's structure and ground state.", "r²SCAN+U can choose the wrong magnetic order, or give one to a crystal that really has none."], "caution": "Some of these results are doubtful; see the notes after them.", "values": {"conductivity_W_per_m_K": null}, "structure": {"cell": {"a": 5.712, "c": 7.02}, "sites": [["Sr", "1a", 0, 0, 0], ["Sr", "2d", "1/3", "2/3", 0.3404], ["Ta", "2d", "1/3", "2/3", 0.8318], ["Mo", "1b", 0, 0, 0.5], ["O", "3e", 0.5, 0, 0], ["O", "6i", 0.1702, 0.8298, 0.6741]], "relaxed_in": "r²SCAN+U (U = 2.7 eV on Mo)", "starting_structure": "a calculated one from the Alexandria database"}, "ground_state": {"method": "r²SCAN+U", "program": "our DFT code", "energy_above_hull_meV_per_atom": 84, "magnetic_order": "ferromagnetic"}, "notes_on_the_results": {"notes": ["No conductivity was calculated, since the Boltzmann equation needs every phonon to be real.", "The imaginary modes weren't calculated again with more k-points, although too few can make one where the bands are steep.", "There are imaginary modes at 2 of the 4 wavevectors that were calculated. The lowest calculated mode is 128i cm⁻¹ at A. It has 100% of its kinetic energy on O, and moves the atoms mostly perpendicular to c. O moves furthest. So the crystal, as calculated, would distort at 0 K, unless zero-point motion prevents it. Heat can make such a structure stable, which harmonic phonons can't show.", "The remaining notes are on the crystal's structure and ground state.", "The lowest calculated mixture of competing phases rests on the fitted energy of Mo, with which that metal's compounds are usually off by 0.1 eV for each of its atoms, and seldom by over 0.3. Alloys and other metal-rich compounds of Mo are left out in r²SCAN+U, and one of them might lower the mixture.", "The Mo ions lie on a symmetry axis and, by a rough count from the net moment, may have their d level partly filled, and no run started from a Jahn–Teller distortion that alternates from ion to ion. So r²SCAN+U could have missed a gap that needs such a distortion, or an order of the orbitals or charges.", "The ground state's Fermi level lies about 0.9 eV above a gap of about 1.1 eV, with 1 electron between them for every 15 atoms.", "The crystal comes out as a metal with its U, which suits insulators: a U favours moments, and an order of charges or orbitals that would open a gap can be missed."]}, "run_times": {"this_property": ["Our DFT code, r²SCAN+U single point, 57 runs (spin-polarised): from 14 s (15 atoms, 288 k-points) to 2.5 min (30 atoms, 144 k-points) on 16 vCPUs (AMD EPYC), summing to 86 min.", "phonopy, phonon spectrum and thermal properties from given force constants (15 atoms): 2 s on 4 vCPUs (AMD EPYC).", "phonopy, phonon density of states from given force constants (15 atoms): 2 s on 4 vCPUs (AMD EPYC).", "Together these used 23 vCPU-hours."]}}